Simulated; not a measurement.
{"formula": "LiZnSb", "space_group": "F-43m", "property": "band gap under pressure", "method": {"name": "r²SCAN, from cells of slightly less and more volume with the shape and atoms relaxed, at 0 K", "program": "dft", "known_error": "In our tests of r²SCAN on nine mostly stiff crystals without moments, the gap's dE/d ln V was on average 1.0 eV from the measured one and its dE/dP 7 meV per GPa, though a soft crystal's error per GPa can be many times that."}, "notes": ["The slopes leave out spin–orbit coupling, which can change them.", "The remaining notes are on the crystal's structure and ground state.", "The gap in r²SCAN is typically 20 to 30% too narrow, by our tests.", "With spin–orbit coupling a gap in r²SCAN is usually too narrow, so it needn't be nearer the real one than the gap without."], "caution": "Some of these results are doubtful; see the notes after them.", "structure": {"cell": {"a": 6.344}, "sites": [["Li", "4a", 0, 0, 0], ["Zn", "4b", 0.5, 0.5, 0.5], ["Sb", "4c", 0.25, 0.25, 0.25]], "relaxed_in": "r²SCAN", "starting_structure": "a calculated one from the Materials Cloud three-dimensional crystals database, as copied in the data set Massive Atomic Diversity"}, "values": {"gap_slope_with_pressure_meV_per_GPa": null, "gap_slope_with_log_volume_eV": null, "least_direct_gap_slope_with_log_volume_eV": -5.5, "hydrostatic_bulk_modulus_GPa": 47.4}, "ground_state": {"method": "r²SCAN", "program": "dft", "energy_above_hull_meV_per_atom": 10, "band_gap_eV": 1.23, "band_gap_with_spin_orbit_eV": 1.02, "magnetic_order": "none"}, "notes_on_the_results": {"notes": ["With 2% less and more volume (steps of 0.02 in ln V), and the shape and atoms relaxed, the pressure changes by +0.99 and −0.91 GPa, which is a bulk modulus of 47.4 GPa.", "The r²SCAN gap changes by −37 meV when squeezed and by −107 meV when stretched. Those make no single slope, as the bottom of the conduction bands moves to another k-point when stretched. The squeezed side alone gives a dE/d ln V of 1.83 eV and the stretched side −5.35, and neither counts as a result.", "The least direct gap changes by +111 meV when squeezed and by −109 meV when stretched, so its dE/d ln V is −5.50 eV and its dE/dP is 116.2 meV per GPa.", "The remaining notes are on the crystal's structure and ground state.", "The crystal lies 10 meV per atom above another structure of this formula, one from Alexandria in space group F-43m too but with its atoms arranged differently.", "Another structure of this formula, one from the Materials Project in space group P6_3mc, lies 6 meV per atom below the crystal."]}, "run_times": {"this_property": ["r²SCAN relaxation in a fixed cell, 3 runs (3 atoms, 9×9×9 k-mesh, 1 step): 6 s each on 4 vCPUs (AMD EPYC), summing to 18 s.", "r²SCAN single point with band energies, 3 runs (3 atoms, 5×5×5 k-mesh): from 4 s (bands at 33 k-points) to 5 s (bands at 32 k-points) on 4 vCPUs (AMD EPYC), summing to 13 s.", "Together these used 2.1 vCPU-minutes."]}}